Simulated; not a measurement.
{"formula": "Mn3Si2Te6", "space_group": "P-31c", "property": "lattice thermal conductivity", "of": {"temperature_K": 300}, "method": {"name": "the phonons' Boltzmann equation with three-phonon, four-phonon and isotope scattering but none by spins, and wave-like tunnelling between branches, on forces from r²SCAN+rVV10", "program": "The DFT code, phono3py 4.13 and FourPhonon 1.3, with our own scripts for the force constants", "known_error": "In our test of r²SCAN near 300 K on 44 crystals that are bonded in three dimensions, it lay typically 13% above single crystals' measured values and 50% above polycrystals', and one in ten was off by a factor of 2. None of those was a metal or a magnet, or held hydrogen."}, "notes": ["The crystal is taken as perfectly ordered, and any mixing of its elements on one kind of site, as in a solid solution, would usually lower the conductivity, and greatly if their masses differ widely.", "The conductivity is a mean over directions, for the perfect lattice as it is at 0 K, whether or not that survives to this temperature.", "The force constants were fitted to the forces in 64 randomly displaced supercells, with Born charges found by perturbation theory with PBEsol+U, on the crystal as relaxed in that, with a U of 3.9 eV on Mn.", "The forces are those of the ferrimagnetic state that was calculated, at 0 K. Heat that the spins carry is left out, and so is their scattering of phonons. That scattering would lower the lattice's part, above all where the spins are disordered. In our test at 300 K, MnF₂, MnO and MnTe, and NiO and Fe₂O₃ with a U, came out at 0.7 to 1.4 times their measured conductivities, but Cr₂O₃ at 3.4 times.", "The strongest bonds set the cubic forces' share, which says little of a loosely held atom.", "The carriers' medians are weighted by the heat that each mode carries, and that of the free path needn't be the product of the other two. These medians follow whichever modes still carry the heat, so more scattering can raise them.", "Branches are counted from the lowest at each wavevector.", "The phonons' mesh has 405 wavevectors, and a listed mode's share of the heat is that of all its equivalent wavevectors together. The modes nearest Γ also stand for the longer waves that the mesh misses, so their shares, and those of the lowest frequencies, depend on the mesh.", "Tunnelling between branches is in the conductivity, and is left out of the shares of the heat and of the medians.", "An element's sites are numbered in the order in which the structure lists them.", "The heat capacity and the diffusivity too are the vibrations' alone.", "Wavevectors q are in the reciprocal axes of the conventional cell.", "The values leave out spin–orbit coupling.", "The remaining notes are on the crystal's structure and ground state.", "Without a U, the gap in r²SCAN+rVV10 of a compound with moments on an open d shell can be several times too narrow.", "With spin–orbit coupling a gap in r²SCAN+rVV10 is usually too narrow, so it needn't be nearer the real one than the gap without.", "r²SCAN+rVV10 can choose the wrong magnetic order, or give one to a crystal that really has none."], "caution": "The crystal's structure or ground state is in some doubt; see the notes after the results.", "values": {"conductivity_W_per_m_K": 1.3, "conductivity_by_axis_W_per_m_K": {"a": 1.5, "b": 1.5, "c": 1.1}, "isotopically_pure_conductivity_W_per_m_K": 1.4, "conductivity_in_100_nm_grains_W_per_m_K": 1.0, "conductivity_by_axis_within_one_100_nm_grain_W_per_m_K": {"a": 1.2, "b": 1.2, "c": 0.78}, "frequency_below_which_heat_is_carried_in_100_nm_grains_cm-1": {"50%": 41, "90%": 88}, "percent_of_heat_by_the_lowest_three_branches_in_100_nm_grains": 51, "lattice_thermal_diffusivity_mm2_per_s": 0.94, "isochoric_heat_capacity_MJ_per_m3_K": 1.43, "heat_carriers": {"median_free_path_nm": 24, "median_speed_km_per_s": 1.8, "median_lifetime_ps": 11, "percent_of_heat_capacity_that_carries_half_the_heat": 0.87}, "frequency_below_which_heat_is_carried_cm-1": {"50%": 35, "90%": 78}, "percent_of_heat_by_frequency_cm-1": {"0 to 20": 16, "20 to 30": 27, "30 to 40": 15, "40 to 50": 20, "50 to 60": 5, "60 to 70": 4, "70 to 80": 3, "80 to 90": 3, "90 to 100": 2, "over 100": 5}, "percent_of_heat_by_branch": {"1": 15, "2": 18, "3": 27, "4": 6, "5": 12, "6": 3, "7 to 66": 19}, "modes_that_carry_the_most_heat": [{"branch": 3, "at": "q = (1/9, 0, 0)", "equivalent_wavevectors": 6, "frequency_cm-1": 24, "speed_km_per_s": 3.8, "lifetime_ps": 38, "percent_of_heat": 9.2}, {"branch": 3, "at": "q = (1/9, 0, 1/5)", "equivalent_wavevectors": 12, "frequency_cm-1": 28, "speed_km_per_s": 3.5, "lifetime_ps": 15, "percent_of_heat": 5.0}, {"branch": 3, "at": "q = (0, 0, 1/5)", "equivalent_wavevectors": 2, "frequency_cm-1": 15, "speed_km_per_s": 3.0, "lifetime_ps": 110, "percent_of_heat": 4.5}, {"branch": 1, "at": "q = (1/9, 0, 1/5)", "equivalent_wavevectors": 12, "frequency_cm-1": 15, "speed_km_per_s": 1.9, "lifetime_ps": 40, "percent_of_heat": 3.9}, {"branch": 2, "at": "q = (1/9, 0, 0)", "equivalent_wavevectors": 6, "frequency_cm-1": 14, "speed_km_per_s": 2.3, "lifetime_ps": 31, "percent_of_heat": 2.9}, {"branch": 2, "at": "q = (1/9, 0, 1/5)", "equivalent_wavevectors": 12, "frequency_cm-1": 17, "speed_km_per_s": 2.2, "lifetime_ps": 20, "percent_of_heat": 2.7}, {"branch": 5, "at": "q = (1/9, 1/9, 1/5)", "equivalent_wavevectors": 6, "frequency_cm-1": 41, "speed_km_per_s": 3.2, "lifetime_ps": 15, "percent_of_heat": 1.8}, {"branch": 5, "at": "q = (2/9, 0, 1/5)", "equivalent_wavevectors": 12, "frequency_cm-1": 46, "speed_km_per_s": 2.7, "lifetime_ps": 11, "percent_of_heat": 1.7}], "heat_capacity_weighted_anharmonic_linewidth_percent_of_frequency": 2.5, "cubic_forces_at_classical_thermal_displacements_percent_of_harmonic": 19, "four_phonon_percent_of_heat_carrying_phonons_scattering": 8, "tunnelling_percent_of_conductivity": 14}, "measured": ["Measured: thermal conductivity 1.76 W/(m K) (in the basal plane, 300 K, PPMS four-probe thermal transport)."], "structure": {"cell": {"a": 7.026, "c": 14.075}, "sites": [["Mn", "2c", "1/3", "2/3", 0.25], ["Mn", "4f", "1/3", "2/3", 0.0018], ["Si", "4e", 0, 0, 0.0824], ["Te", "12i", 0.0024, 0.347, 0.6281]], "relaxed_in": "r²SCAN+rVV10", "starting_structure": "a calculated one from the Open Quantum Materials Database"}, "ground_state": {"method": "r²SCAN+rVV10", "program": "dft", "energy_above_hull_meV_per_atom": 3, "magnetic_order": "ferrimagnetic"}, "notes_on_the_results": {"notes": ["The conductivity would be 8% higher without four-phonon scattering, and unchanged in the relaxation-time approximation.", "Our own correction for the longest sound waves, which phono3py's mesh samples poorly, gives 11% of the conductivity.", "The grains' walls are taken to scatter every phonon. The conductivity in grains includes 0.19 W/(m K) of tunnelling, which was calculated again with the walls' scattering added to the modes' widths. The values by axis within one grain include tunnelling.", "Tunnelling isn't calculated again for the mean values without four-phonon scattering and with one isotope of each element, but is held at 0.19 W/(m K).", "By the fitted force constants, the lowest optical mode at Γ is 34 cm⁻¹, moving the atoms mostly perpendicular to c, with 78% of its kinetic energy on Te and 17% on Mn (17% on Mn2); and the lowest mode of the waves that double the cell, at A, is 22 cm⁻¹, moving the atoms mostly perpendicular to c, with 78% of its kinetic energy on Te and 17% on Mn (13% on Mn2). Under 40 cm⁻¹ the fit can be off by tens of cm⁻¹, and can hide a weak instability. A mode can be low because its atoms are heavy, so these shares needn't show which atom is held most loosely.", "A separate calculation of its harmonic spectrum, by frozen waves, found no imaginary mode at its own wavevectors.", "The remaining notes are on the crystal's structure and ground state.", "In rougher runs, whose k-points may differ, another magnetic order lies only 3.4 meV per Mn above the one that is given, and has a gap in r²SCAN+rVV10 that is about 0.4 eV wider.", "The ground state's band edges weren't searched for again with spin–orbit coupling, so its gap with that may be too wide."]}, "run_times": {"this_property": ["Drawing of randomly displaced supercells: 1 s on 4 vCPUs (AMD EPYC).", "r²SCAN+rVV10 single point, 68 runs (spin-polarised): from 25 s (66 atoms, 3 k-points) to 4.2 min (88 atoms, 2×2×2 k-mesh) on 16 vCPUs, summing to 78 min.", "PBEsol+U single point (22 atoms, 32 k-points, spin-polarised): 30 s on 4 vCPUs (AMD EPYC).", "PBEsol+U single point, 2 runs (22 atoms, spin-polarised): 15 s (75 k-points) and 19 s (96 k-points) on 16 vCPUs (AMD EPYC).", "PBEsol+U relaxation (22 atoms, 32 k-points, spin-polarised, 6 steps): 23 s on 16 vCPUs (AMD EPYC).", "PBEsol+U single point with band energies, 2 runs (22 atoms, 75 k-points, spin-polarised): 24 s (bands at 10 k-points) and 40 s (bands at 35 k-points) on 16 vCPUs (AMD EPYC).", "PBEsol+U DFPT permittivity and Born charges with their ground state (22 atoms, 48 k-points, 360-point k-mesh for the field's response in a reduced basis, spin-polarised): 16 min on 32 vCPUs (Intel Xeon).", "phono3py and FourPhonon, phonon Boltzmann transport with three-phonon scattering and randomly sampled four-phonon processes, after a fit of force constants to given forces (22 atoms, 405 three-phonon q-points): 5.0 min on 16 vCPUs (AMD EPYC).", "Together these used 31 vCPU-hours."]}}